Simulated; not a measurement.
{"formula": "PrAlO3", "space_group": "R-3c", "property": "relaxed structure and ground state", "method": {"name": "vdW-DF2", "program": "VASP 6.6.1", "in_general": "The crystal is relaxed with density functional theory in VASP, a plane-wave PAW code, using vdW-DF2, a nonlocal van der Waals functional, with spin. DFT starts from a learned potential's guess (PET-MAD or PET-OMat) where that lies near the starting structure, and from the starting structure too where the guess goes far. A few collinear magnetic orders are tried wherever a moment survives, and the relaxation keeps the starting symmetry unless such an order lowers it. All this is at 0 K, for perfectly ordered crystals, without zero-point energy, spin–orbit coupling or a Hubbard U. VASP gives the energies, forces and stresses, and our own optimiser moves the atoms and the cell, with the stress corrected for the finite cutoff.", "caveats": ["Holding 4f in the core can leave false steps in formation energy against La and Lu, which keep it in the valence. We haven't measured them in vdW-DF2. A frozen 4f shell overstates the lanthanides' contraction. In our r²SCAN tests against measured cells, insulators' volumes were typically 2% too large with Pr or Nd and 1 to 2% too small with Dy to Tm, against 0.5% too large with Y, La or Lu.", "Our PAW files hold the 4f electrons of Pr in the core, as those of a trivalent ion, so its 4f moments and levels are left out unless a method treats that shell by name."]}, "notes": ["Pr is calculated as trivalent, with its 4f electrons held in the core, so their moment and levels are left out.", "Holding 4f in the core can leave false steps in formation energy against La and Lu, which keep it in the valence. We haven't measured them in vdW-DF2. A frozen 4f shell overstates the lanthanides' contraction. In our r²SCAN tests against measured cells, insulators' volumes were typically 2% too large with Pr or Nd and 1 to 2% too small with Dy to Tm, against 0.5% too large with Y, La or Lu."], "structure": {"cell": {"a": 5.478, "c": 13.28}, "sites": [["Pr", "6a", 0, 0, 0.25], ["Al", "6b", 0, 0, 0], ["O", "18e", 0.4535, 0, 0.25]], "relaxed_in": "vdW-DF2", "starting_structure": "a calculated one from the Materials Project", "before_relaxation": {"space_group": "R-3c", "cell": {"a": 5.348, "c": 12.972}, "sites": [["Pr", "6a", 0, 0, 0.25], ["Al", "6b", 0, 0, 0], ["O", "18e", 0.4575, 0, 0.25]]}}, "values": {"volume_Å3_per_atom": 11.5, "density_g_per_cm3": 6.23, "formation_energy_eV_per_atom": -3.563, "band_gap_eV": 4.14, "least_direct_gap_eV": 4.21, "magnetic_order_without_4f_moments": "none"}, "notes_on_the_results": {"notes": ["Relaxed PrAlO₃: space group R-3c, 10 atoms in the primitive cell, 11.50 Å³ per atom, 6.23 g/cm³", "Neighbours: Pr has 12 O (3 at 2.48, 6 at 2.73 and 3 at 2.99 Å) [PrO₁₂ cuboctahedron]. Al has 6 O at 1.95 Å [AlO₆ octahedron]. O has 2 Al at 1.95 Å (165° apart) and 4 Pr (1 at 2.48, 2 at 2.73 and 1 at 2.99 Å). The shortest Pr–Al distance is 3.32 Å, Pr–Pr 3.86 Å and Al–Al 3.86 Å.", "Formation energy: −3.563 eV per atom, from double hcp Pr (space group P6_3/mmc), fcc Al (space group Fm-3m) and O₂ molecules.", "Magnetism: no moments survive from a start with parallel spins. Pr's 4f moment is left out, since its 4f electrons are held in the core.", "Band gap (vdW-DF2): 4.14 eV, indirect, from the zone-boundary point k = (0, 0.5, 1) to Γ. The least direct gap is 4.21 eV, at Γ. Here k is in the reciprocal axes of the conventional cell."]}, "run_times": {"this_calculation": ["VASP, vdW-DF2 single point, 2 runs (10 atoms): 26 s (50 k-points, spin-polarised, light settings) and 53 s (6×6×6 k-mesh) on 16 vCPUs (Intel Xeon).", "The learned potential PET-OMat, finite-difference Hessian to precondition DFT's relaxation (10 atoms): 13 s on 4 vCPUs (AMD EPYC).", "VASP, vdW-DF2 relaxation (10 atoms, 50 k-points, 3 steps): 47 s on 16 vCPUs (Intel Xeon).", "VASP, vdW-DF2 single point with band energies (10 atoms, 108 k-points, bands at 73 k-points): 69 s on 16 vCPUs (Intel Xeon).", "Together these used 53 vCPU-minutes."]}}